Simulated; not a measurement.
{"formula": "NiAuIn2", "space_group": "P-3m1", "property": "surface energy and work function", "of": {"face": "(1 0 -1 1)", "termination": "half a plane of Ni, with In at 1.36 Å beneath it as cut"}, "method": {"name": "r²SCAN on a slab", "program": "dft", "known_error": "In our r²SCAN tests, work functions were 0.2 eV too low on average and up to 0.7 (37 faces of 16 crystals), and five elements' mean surface energies within 21% of measurement; compounds' are untested."}, "notes": ["The slab has no spin, so any moment that Ni would take up at the face is left out.", "The surface stress is rough: in our test on one face of a metal, it went from 0.8 to 1.9 N/m with the mesh and the thickness.", "The cut leaves half of one plane on each side, and a face that ends in a whole plane can have very different values.", "The cut breaks 11.3 Ni–In (2.65 Å), 7.6 Au–In (2.85 Å), 3.8 In–In (3.26 Å) and 3.8 Ni–Au (2.60 Å) bonds per nm², for the two new faces together.", "The slab is bare and stoichiometric. A learned potential (PET-OMat) chose its cut and starting positions, from which r²SCAN relaxed it. A reconstruction may have been missed, and no other thickness was tried.", "The values leave out spin–orbit coupling."], "structure": {"cell": {"a": 4.176, "c": 5.209}, "sites": [["Ni", "1a", 0, 0, 0], ["Au", "1b", 0, 0, 0.5], ["In", "2d", "1/3", "2/3", 0.21]], "relaxed_in": "r²SCAN", "starting_structure": "a calculated one, made by putting other elements into a structure from the Materials Project or the Crystallography Open Database and relaxing it with the learned potential PET-OMat", "slab": {"atoms": 40, "thickness_A": 14.9, "surface_cell": {"a": 6.68, "b": 8.35, "gamma": 108.2}}}, "values": {"surface_energy_J_per_m2": 1.05, "work_function_eV": 4.12, "tensile_surface_stress_averaged_over_directions_N_per_m": 0.3, "outer_atoms_move_out_from_slab_middle_A": {"Ni": -0.29}}, "ground_state": {"method": "r²SCAN", "program": "dft", "energy_above_hull_meV_per_atom": 31, "magnetic_order": "none"}, "notes_on_the_results": {"notes": ["Another cut of this face gives 1.07 J/m², as the mean of its two sides."]}, "run_times": {"this_property": ["The learned potential PET-OMat, first guess at the structure, which DFT may not use (4 atoms): 9 s on 4 vCPUs (AMD EPYC).", "The learned potential PET-OMat, screening and relaxations of candidate slabs, 3 runs (at most 112 atoms): from 30 s (1 face) to 2.4 min (12 faces) on 16 vCPUs, summing to 4.0 min.", "r²SCAN relaxation in a fixed cell, 5 runs (cell with vacuum): from 12 s (12 atoms, 81 k-points, 4 steps) to 3.2 min (40 atoms, 30 k-points, 4 steps) on 16 vCPUs (Intel Xeon), summing to 5.9 min.", "r²SCAN single point, 6 runs: from 32 s (8 atoms, 1,352 k-points) to 5.8 min (40 atoms, 63 k-points, cell with vacuum) on 16 vCPUs (Intel Xeon), summing to 12 min.", "r²SCAN single point, 4 runs: from 17 s (4 atoms, 13×13×13 k-mesh) to 1.9 min (4 atoms, 3,718 k-points) on 4 vCPUs (Intel Xeon), summing to 4.2 min.", "Together these used 6.2 vCPU-hours.", "These runs were for 5 cuts of its faces together."]}}